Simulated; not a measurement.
{"formula": "LiEu(SO4)2", "space_group": "P-4n2", "property": "refractive index and optical absorption", "method": {"name": "r²SCAN by independent particles, moved to HSE06's gap, without excitons, local fields, phonons or spin–orbit coupling", "program": "dft", "known_error": "We have no test on magnets, and in our tests on 54 other crystals with direct gaps over 1.2 eV, it missed the refractive index measured below the gap by 3% on average."}, "notes": ["Spin–orbit coupling, which is left out, splits a partly filled f shell, and may change the gap and this spectrum markedly.", "The onsets share the error of HSE06's gap. We have no test on trivalent europium, whose empty 4f level may set the gap, and in our tests on three chalcogenides of divalent europium, whose gaps start from 4f levels, HSE06 was 1 to 1.5 eV narrower than the measured gap.", "The remaining notes are on the crystal's structure and ground state.", "r²SCAN puts Eu's filled 4f levels too high, which narrows the gap of a compound of divalent Eu or closes it, and its volume can be 5% too small. It also binds trivalent Eu too weakly, by about 0.6 eV for each Eu atom beyond its usual error, in our test against measurement.", "Beside the open 4f shell of trivalent Ce, Eu or Yb, the gap in r²SCAN usually opens at the 4f levels, and was 4 to 8 times too narrow in our tests on five oxides.", "r²SCAN can choose the wrong magnetic order, or give one to a crystal that really has none."], "caution": "Some of these results are doubtful; see the notes after them.", "structure": {"cell": {"a": 7.599, "c": 6.142}, "sites": [["Li", "2c", 0, 0.5, 0.25], ["Eu", "2d", 0, 0.5, 0.75], ["S", "4f", 0.2214, 0.2786, 0.25], ["O", "8i", 0.0949, 0.798, 0.678], ["O", "8i", 0.097, 0.3248, 0.0702]], "relaxed_in": "r²SCAN", "starting_structure": "a measured one from the Crystallography Open Database"}, "values": {"refractive_index_at_long_wavelengths": 1.63, "electronic_permittivity": 2.66, "refractive_index_at_589_nm": 1.7, "refractive_index_at_589_nm_by_polarisation": {"across c": 1.73, "along c": 1.62}, "birefringence_at_long_wavelengths": 0.082, "birefringence_at_589_nm": 0.118, "abbe_number": 7.5, "onset_of_direct_absorption_at_1_per_μm_eV": 2.81, "onset_above_band_gap_eV": 0.0, "onset_of_direct_absorption_at_10_per_μm_eV": 2.96, "direct_absorption_at_589_nm_per_μm": 0, "efficiency_of_an_ideal_solar_cell_0.5_μm_thick_by_direct_absorption_percent": 6.9}, "ground_state": {"method": "r²SCAN", "program": "dft", "energy_above_hull_meV_per_atom": 128, "magnetic_order": "ferromagnetic", "kind_of_order_is_decided_in_this_method": false}, "notes_on_the_results": {"notes": ["Every transition is moved up by 2.11 eV, which makes the least direct gap 2.81 eV, as in HSE06. That is also its band gap.", "The transition across r²SCAN's least direct gap, at A, is weak: its Kane energy 2|p|²/m is 0.03 eV, as a mean over polarisations (0.02 across c and 0.05 along c). That is summed over the 3 transitions within about 0.03 eV of the lowest. No transition at that point up to 3.0 eV higher has a mean Kane energy of 1 eV.", "Up to 10 eV, the mean ε₂, smoothed, has 5 peaks, of which the lowest in energy and the most prominent are 1.8 at 3.6 eV, 0.25 at 5.0 eV, 0.32 at 6.4 eV and 0.90 at 8.9 eV.", "Sunlight (AM1.5G) offers 3.0 mA/cm² above the band gap of 2.81 eV, of which a film 500 nm thick on a mirror, with no reflection at its front, absorbs 3.0. With only the radiative loss of a perfect absorber with that gap, a film's efficiency would be 6.9%. That is as uncertain as the absorption near the edge.", "The shift exceeds the gap that it corrects, so the strength of the absorption near the edge is uncertain. Where that absorption is strong, the index is uncertain too, even at long wavelengths. In a magnet one shift for all transitions is crude, and those within an ion's own shell, which colour many such crystals, are missing. Local fields, which are strong in a molecule or a molecular ion, would lower the index most along its bonds, and can halve the birefringence. r²SCAN misplaces the f levels of Eu, so the transitions from or to them are unreliable.", "The remaining notes are on the crystal's structure and ground state.", "Its volume ends 9% larger than in the measured structure from which it began, which is beyond the usual error.", "The crystal's relaxation began in space group Pnn2 with 24 atoms in the primitive cell, and ended within 0.03 Å of the higher symmetry of space group P-4n2.", "Its Eu has a moment of about 6 μB, which marks it as trivalent, or nearly so. The real trivalent ion has no moment in its ground state, since its orbital moment, which is left out here, cancels its spin. r²SCAN also puts its one empty majority-spin 4f level at or just above the Fermi level, which closes any real gap or makes it far too narrow.", "The magnetic order is undecided, since the lowest states are too close to rank with confidence.", "The gap depends on the order: in r²SCAN and on the same k-points, another state, with opposed spins and no net moment, has a gap that is 0.06 eV wider."]}, "run_times": {"this_property": ["HSE06 single point with band energies (24 atoms, 36 k-points, bands at 8 k-points, spin-polarised): 3.1 min on 16 vCPUs (AMD EPYC).", "r²SCAN single point with independent-particle optics, 2 runs (24 atoms, 108 k-points, spin-polarised): 1.8 min (1 k-point for the optics, 56 empty bands) and 12 min (99 empty bands) on 16 vCPUs (AMD EPYC).", "Together these used 4.5 vCPU-hours."]}}